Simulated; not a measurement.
{"formula": "Mg2MnPd9", "space_group": "P4/mmm", "property": "orbital make-up of the electronic states", "method": {"name": "r²SCAN, with Löwdin's projections of the states", "program": "our DFT code", "known_error": "In our tests on 61 crystals, our DFT code and VASP agreed within 0.05 eV on a centre and 1 point on a share nine times in ten, but another choice of orbitals often changes a share by 10 to 60% of itself, and typically moves a centre by 0.1 eV, or by 0.3 for an early metal's d and 0.7 for a metal's p."}, "notes": ["Our DFT code projects the states on free atoms' orbitals, made orthogonal by Löwdin's method, and our own script averages over energy, so counts and shares are approximate.", "A shell's centre is the mean energy of the middle 80% of its filled states, over all its element's atoms, and its marks are the means around their 10% and 90% points. Its count includes its share of the bonds, so a formally empty shell has one too.", "Energies are from the Fermi level, and states are counted down to −12 eV. A shell may have gaps between its marks, so its centre is a mean and needn't be a level. Weight in a distant band can pull a mark far out, and the centre too.", "Densities of states are of both spins, and are converged to about 5%, except beside narrow peaks and in dips. Those at the Fermi level are averaged over about 0.1 eV, so beside a steep edge they take in its tail.", "The rest of the states lies in shells that aren't named, such as most elements' outer s, or in no orbital, as between the atoms. Most metals' empty p shells aren't projected on, so their neighbours' counts and shares take in part of that weight.", "The remaining notes are on the crystal's structure and ground state.", "r²SCAN can give a metal moments that are too large, or that the real one lacks, and can choose the wrong order."], "values": {"filled_shells": {"Mn 3d": {"electrons_per_atom": 5.4, "centre_eV": -2.98, "lower_mark_eV": -4.7, "upper_mark_eV": -1.1}, "Pd 4d": {"electrons_per_atom": 9.4, "centre_eV": -2.61, "lower_mark_eV": -4.4, "upper_mark_eV": -0.8}}, "states_at_the_fermi_level_per_eV_per_atom": 0.93, "mean_states_per_eV_per_atom_in_ranges_from_the_fermi_level": {"−1.5 to 0 eV": 1.36, "−0.3 to 0 eV": 1.05, "0 to 0.3 eV": 0.65, "0 to 1.5 eV": 0.31}, "shares_at_the_fermi_level_percent": {"Pd 4d": 80, "Mn 3d": 2, "the rest": 18}, "states_at_the_fermi_level_per_eV_per_atom_of_its_element": {"Mn 3d": 0.27, "Pd 4d": 0.99}}, "structure": {"cell": {"a": 3.919, "c": 11.772}, "sites": [["Mg", "2g", 0, 0, 0.3328], ["Mn", "1a", 0, 0, 0], ["Pd", "1c", 0.5, 0.5, 0], ["Pd", "2e", 0, 0.5, 0.5], ["Pd", "2h", 0.5, 0.5, 0.3319], ["Pd", "4i", 0, 0.5, 0.1641]], "relaxed_in": "r²SCAN", "starting_structure": "a calculated one from the Alexandria database"}, "ground_state": {"method": "r²SCAN", "program": "our DFT code", "energy_above_hull_meV_per_atom": 7, "magnetic_order": "antiferromagnetic"}, "notes_on_the_results": {"notes": ["Within 1.5 eV of the Fermi level the density of states, per eV and atom and averaged over about 0.1 eV, is highest (2.37) at the lower end of that range. Within 1.5 eV of the Fermi level it is lowest (0.16) at +1.45 eV."]}, "run_times": {"this_property": ["Our DFT code, r²SCAN single point with density of states (24 atoms, 243 k-points, 867-point k-mesh for the density of states, spin-polarised): 83 s on 16 vCPUs (AMD EPYC)."]}}